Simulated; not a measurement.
{"formula": "Ti2Ta8Ir", "space_group": "C2/m", "property": "relaxed structure and formation energy", "method": {"name": "r²SCAN", "program": "our DFT code", "known_error": "On alloys and other crystals with few anions or none in our tests, it missed measured formation enthalpies by 0.05 eV per atom and volumes by 1.5% on average. Its competing phases and elements may have used any of our builds. Put on one zero, their energies agreed within 0.13 meV per atom in nine of ten, but about one magnetic run in fifty ended in another state."}, "notes": ["A learned potential took the relaxation's first steps, and DFT finished it. No distortion of lower symmetry was looked for, except any that an order of spins or orbitals brings, so the crystal may be unstable against one.", "The values with spin–orbit coupling rest on a further run, with no atom moved and the spins started along c. All the others leave it out. In our tests on six compounds, our DFT code and VASP differed by 0.01 eV per atom on average in the coupling's effect on the formation energy.", "The hull is built from a list of measured and predicted phases of these elements, in the same method. Most of those were relaxed by a learned potential and then loosely by DFT, which in a few left the potential's cell as it was.", "In our tests the cohesive energies of 22 transition metals missed by 0.4 eV per atom on average, and a compound carries its elements' errors in proportion.", "The states at the Fermi level are averaged over about 0.1 eV.", "A label such as Ta1 counts that element's sites, in the structure's order.", "The formation energy is relative to ω-Ti (lower in r²SCAN than its usual form), bcc Ta and fcc Ir.", "Our list of phases has no other structure of this formula, so none was compared."], "caution": "Some of these results are doubtful; see the notes after them.", "structure": {"cell": {"a": 15.328, "b": 4.604, "c": 5.399, "beta": 90.13}, "sites": [["Ti", "4i", 0.3618, 0, 0.1866], ["Ta", "4i", 0.0899, 0, 0.5529], ["Ta", "4i", 0.1792, 0, 0.0902], ["Ta", "4i", 0.2725, 0, 0.641], ["Ta", "4i", 0.4554, 0, 0.7283], ["Ir", "2a", 0, 0, 0]], "relaxed_in": "r²SCAN", "before_relaxation": {"source": "a calculated one from the Alexandria database", "space_group": "C2/m", "cell": {"a": 15.358, "b": 4.629, "c": 5.421, "beta": 90.06}, "sites": [["Ti", "4i", 0.3622, 0, 0.186], ["Ta", "4i", 0.09, 0, 0.5525], ["Ta", "4i", 0.1796, 0, 0.09], ["Ta", "4i", 0.2728, 0, 0.6406], ["Ta", "4i", 0.4553, 0, 0.7285], ["Ir", "2a", 0, 0, 0]]}}, "values": {"formation_energy_eV_per_atom": -0.143, "energy_above_hull_meV_per_atom": 80, "cohesive_energy_eV_per_atom": 7.43, "band_gap_eV": 0.0, "states_at_fermi_level_per_eV_per_atom": 1.1, "unenhanced_sommerfeld_coefficient_mJ_per_K2_per_mol_of_atoms": 2.59, "density_g_per_cm3": 15.12, "volume_Å3_per_atom": 17.32, "magnetic_order": "antiferromagnetic", "kind_of_order_is_decided_in_this_method": false, "net_moment_μB_per_formula_unit": 0.0, "formation_energy_with_spin_orbit_eV_per_atom": -0.154, "band_gap_with_spin_orbit_eV": 0.0, "states_at_fermi_level_with_spin_orbit_per_eV_per_atom": 1.12, "dimensions_of_bonding": 3, "is_polar": false, "nearest_neighbours_Å": {"Ta–Ir": 2.78, "Ti–Ta": 2.8}, "neighbours": {"Ti": "12 Ta (8 at 2.80 to 2.86 and 4 at 3.23 to 3.26 Å) and 2 Ir at 3.29 Å", "Ta1": "2 Ir at 2.78 and 3.29 Å, 2 Ti at 2.80 Å and 10 Ta (5 at 2.81 to 2.85 and 5 at 3.21 to 3.30 Å)", "Ta2": "1 Ir at 2.79 Å, 3 Ti (2 at 2.82 and 1 at 2.84 Å) and 10 Ta (4 at 2.82 to 2.85 and 6 at 3.21 to 3.31 Å)", "Ta3": "4 Ti (1 at 2.81, 2 at 3.23 and 1 at 3.25 Å) and 10 Ta (3 at 2.82, 4 at 2.84 and 3 at 3.30 Å)", "Ta4": "2 Ir at 2.81 Å, 9 Ta (4 at 2.82 to 2.84 and 5 at 3.23 to 3.24 Å) and 3 Ti (1 at 2.84, 1 at 2.86 and 1 at 3.26 Å)", "Ir": "10 Ta (8 at 2.78 to 2.81 and 2 at 3.29 Å) and 4 Ti at 3.29 Å"}, "lowest_mixture_of_other_formulas": [{"formula": "Ta", "space_group": "P-42_1m", "share_of_atoms": 0.636, "formation_energy_eV_per_atom": -0.01, "lies_below_the_elements_reference": true, "structure_is_from": "the Materials Project"}, {"formula": "Ti5TaIr2", "space_group": "P-4m2", "share_of_atoms": 0.291, "formation_energy_eV_per_atom": -0.609, "structure_is_from": "OQMD"}, {"formula": "Ta3Ir", "space_group": "Pm-3n", "share_of_atoms": 0.073, "formation_energy_eV_per_atom": -0.542, "structure_is_by_analogy": true}], "energy_above_that_mixture_meV_per_atom": 80}, "notes_on_the_results": {"notes": ["The magnetic order is undecided, since the lowest states are too close to rank with confidence. DFT often gives a metal weak moments that the real one lacks, so this one's may not be real."]}, "run_times": {"relaxation_and_ground_state": ["The learned potential PET-MAD, first guess at the structure, which DFT may not use (11 atoms): 9 s on 4 vCPUs (Intel Xeon).", "Our DFT code, r²SCAN single point, 3 runs (11 atoms): from 15 s (192 k-points, light settings) to 25 s (60 k-points, spin-polarised) on 4 vCPUs (AMD EPYC), summing to 56 s.", "Our DFT code, r²SCAN single point, 15 runs: from 11 s (11 atoms, 192 k-points, spin-polarised, light settings) to 72 s (11 atoms, 480 k-points, spin-polarised) on 16 vCPUs (AMD EPYC), summing to 5.7 min.", "Our DFT code, r²SCAN relaxation (11 atoms, 192 k-points, 6 steps): 10 s on 16 vCPUs (AMD EPYC).", "Our DFT code, r²SCAN single point with band energies (11 atoms, 480 k-points, bands at 314 k-points, spin-polarised): 77 s on 16 vCPUs (AMD EPYC).", "Our DFT code, r²SCAN single point with density of states (11 atoms, 120 k-points, 960-point k-mesh for the density of states, spin-polarised): 41 s on 16 vCPUs (AMD EPYC).", "Our DFT code, r²SCAN+SOC single point with density of states (11 atoms, 120 k-points, 960-point k-mesh for the density of states): 3.8 min on 16 vCPUs (AMD EPYC).", "Together these used 3.2 vCPU-hours."]}}